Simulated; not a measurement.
{"material": "Pm-3m SmRh(100) on P4₁2₁2 Ti₅Si₄(001)", "family": "joints between two conductors", "design": {"substrate": "Ti5Si4", "film": "SmRh", "fit": 1}, "method": "One abrupt interface between two stoichiometric slabs in vacuum, at 0 K, with the film strained to the substrate. Indices are on the axes of each space group's standard setting. Each crystal was relaxed beforehand in r²SCAN+rVV10 in VASP. The learned potential PET-MAD ranked its faces and endings, and with D3 chose the arrangement, and but for magnetic metals and some other magnets set the film's thinning and inner displacements and each slab's far face, which DFT holds as they are. r²SCAN+rVV10 in our DFT code (PAW, 480 eV, dipole correction) relaxed up to 6 Å on each side of the interface, and the same atoms of each slab alone, for up to three pairs of endings. The values are those of the pair with the highest work of separation less the cost of its two cuts, which is the potential's less what the bare slabs gain in DFT.", "check_against_measurements": {"summary": "The works were compared with published values for 30 pairs. The 6 pairs of solid elements, whose values rest on estimated surface energies, were 0.27 J/m² off (root mean square), but the 24 of a metal on a carbide, nitride or boride, mostly measured as liquid drops and then raised by 28% (the median by which the solid metals' calculated surface energies exceed their liquids' measured surface tensions), were 1.3 J/m² too high on average, and their differences hardly beat predicting none (1.15 against 1.26 J/m²). The work functions of 41 faces, nearly all of elements, were 0.31 eV off, and 0.11 eV too low on average. Works between other compounds, and the distance, are unchecked. About a fifth of the library was added after this comparison: most of its magnets, ordered alloys and semimetals, every crystal of over 24 atoms, and those with Pr, Nd or a noble gas.", "properties": {"work of separation": {"bar": "missed, with an error in a change of 1.18 J/m², against a bar of 0.45 and 1.44 for predicting no change", "least_change_taken_as_resolved": "1.45 J/m²"}, "contact potential": {"bar": "missed, with an error in a change of 0.41 eV, against a bar of 0.30 and 0.82 for predicting no change", "least_change_taken_as_resolved": "0.45 eV"}}}, "known_limit": "Where our DFT code holds a lanthanide's 4f shell in the core, it uses pslibrary's PAW files with an added f projector. That projector was set by agreement with VASP, so a repeat in VASP isn't wholly independent.", "warnings": ["The 4f electrons of Sm are held in the core, as for a trivalent atom, by pslibrary's PAW files with an added f projector that was set by agreement with VASP.", "Only those faces of Ti₅Si₄ that have small cells were tried, so it may have one of lower energy.", "Nothing tests how far the two crystals would react in time, or whether this interface could be grown. Other faces, endings or oxygen contents can give very different values."], "caution": "Some of these results are doubtful; see the notes after them.", "substrate": {"formula": "Ti5Si4", "space_group": "P4_12_12", "lattice_lengths_A": [6.679, 6.679, 12.144], "face": "(001)", "cells_in_the_ending": 1, "outer_planes_before_relaxing": "Ti, Si₂ at 0.5 Å, Ti₂ at 1.1 Å, Si₂ at 1.8 Å", "on_the_relaxed_bare_face": "each element's outermost atom lies at a depth of 0.0 Å for Si and 0.1 Å for Ti", "bare_work_function_eV": 4.41}, "film": {"formula": "SmRh", "space_group": "Pm-3m", "lattice_lengths_A": [3.468, 3.468, 3.468], "face": "(100)", "cells_in_the_ending": 1, "outer_planes_before_relaxing": "Rh, Sm at 1.7 Å", "on_the_relaxed_bare_face": "each element's outermost atom lies at a depth of 0.0 Å for Rh and 1.4 Å for Sm", "note": "The lattice lengths are the unstrained crystal's, and the bare levels the strained film's.", "bare_work_function_eV": 4.45}, "fit": "4 cells of SmRh(100) on 1 of Ti₅Si₄(001), with [001] along [100], in 44.6 Å² and 68 atoms; the film is strained by −3.7% and −3.7% in the plane and +3.6% along its normal", "values": {"work_of_separation_J_per_m2": 4.88, "shortest_distance_across_A": 2.29, "contact_potential_eV": 0.05}, "standard_errors": {"work_of_separation_J_per_m2": 0.04, "contact_potential_eV": 0.4, "shortest_distance_across_A": 0.03}, "definitions": {"work_of_separation_J_per_m2": "The energy to part the interface into two relaxed slabs, with the film still strained.", "shortest_distance_across_A": "The shortest distance between an atom of the substrate and one of the film.", "contact_potential_eV": "The film's work function less the substrate's, on the bare faces that join.", "standard_errors": "Rough allowances for tied endings, a field in a slab, charge in r²SCAN's bands or a semimetal's gap on the k-mesh. They aren't statistical, and leave out the method's own error."}, "search": ["the learned potential PET-MAD, with D3's dispersion, relaxed 48 placings of 6 pairs of endings, and has a work of separation of 4.71 J/m² for this one", "Ti₅Si₄ ends, before relaxing and in one cell of its face, in Ti, Si₂ at 0.5 Å, Ti₂ at 1.1 Å, Si₂ at 1.8 Å", "SmRh ends, before relaxing and in one cell of its face, in Rh, Sm at 1.7 Å", "the potential has no spin, and was given Y in place of Sm"], "other_endings": ["in the same DFT with Ti₅Si₄ ending in Ti, Ti at 0.4 Å, Si₂ at 0.9 Å, Ti₂ at 1.5 Å, which ranks 0.09 J/m² behind: contact potential +0.85 eV and work of separation 4.80 J/m², with a bare work function of 3.60 eV for Ti₅Si₄ and Rh–Ti nearest across (its joined cell's furthest atom, of Rh, moved 1.51 Å; less sure, for a rearranged joined cell and the start of a reaction or of mixing)", "in the same DFT with Ti₅Si₄ ending in Si, Ti at 0.4 Å, Ti at 0.8 Å, Ti at 1.2 Å (the cut goes through a plane of Si₂, and leaves it partly filled, with Si), which ranks 0.10 J/m² behind: contact potential +0.43 eV and work of separation 4.93 J/m², with a bare work function of 4.03 eV for Ti₅Si₄ and Rh–Si nearest across (its joined cell's furthest atom, of Rh, moved 1.31 Å; less sure, for a rearranged joined cell and the start of a reaction or of mixing)", "another pair of endings ties with the first, in this ranking or in the potential's alone, so its values could have come first"], "bonding": "shortest distance across 2.29 Å (Rh–Si, the film's atom first); contacts within 1.17 times their covalent radii and 0.7 Å of both atoms' shortest: Rh–Si 17.9 per nm² at 2.29–2.50 Å, Rh–Ti 22.4 per nm² at 2.64–2.96 Å", "structure": {"cell_A": [[6.679, 0.0, 0.0], [0.0, 6.679, 0.0], [0.0, 0.0, 38.4]], "symbols": "Ti Ti Si Si Ti Ti Si Si Ti Ti Ti Si Si Ti Ti Si Si Ti Ti Ti Si Si Ti Ti Si Si Ti Ti Ti Si Si Ti Ti Si Si Ti Sm Rh Sm Rh Sm Rh Sm Rh Sm Rh Sm Rh Sm Rh Sm Rh Sm Rh Sm Rh Sm Rh Sm Rh Sm Rh Sm Rh Sm Rh Sm Rh", "substrate_atoms": 36, "positions_from_the_learned_potential_A": [[2.13, 4.4, 6.83], [4.28, 6.63, 7.4], [6.33, 4.86, 7.29], [2.54, 1.93, 7.6], [4.42, 3.43, 8.16], [1.06, 0.03, 8.26], [5.74, 1.37, 8.88], [3.0, 5.27, 9.01], [1.04, 3.38, 9.27], [5.54, 5.54, 9.73], [3.38, 1.02, 10.16], [5.35, 3.06, 10.51], [1.37, 5.73, 10.68], [6.65, 0.99, 11.23], [3.37, 4.32, 11.33], [1.96, 2.39, 11.83], [4.68, 6.37, 12.01], [6.66, 4.37, 12.39], [4.48, 2.2, 12.77], [2.3, 0.02, 13.18], [0.32, 2.0, 13.56], [4.28, 4.72, 13.71], [2.35, 3.32, 14.25], [5.7, 0.02, 14.31], [0.94, 5.31, 14.89], [3.63, 1.34, 15.03], [5.64, 3.33, 15.39], [1.19, 1.1, 15.89], [3.32, 5.63, 16.09], [1.29, 3.61, 16.53], [5.36, 1.01, 16.6], [6.66, 5.67, 17.37], [3.33, 2.4, 17.41], [4.46, 4.67, 18.22], [2.3, 0.15, 18.21], [6.57, 2.38, 18.37], [2.55, 1.6, 31.57], [4.22, 6.61, 29.97], [2.55, 1.6, 28.15], [4.22, 6.61, 26.46], [2.55, 1.6, 24.67], [4.18, 6.56, 23.13], [2.24, 1.91, 20.99], [4.61, 0.32, 18.76], [5.89, 1.6, 31.57], [0.88, 6.61, 29.97], [5.89, 1.6, 28.15], [0.88, 6.61, 26.46], [5.89, 1.6, 24.67], [0.92, 6.58, 22.92], [5.64, 1.35, 21.46], [0.58, 0.13, 19.68], [2.55, 4.94, 31.57], [4.22, 3.27, 29.97], [2.55, 4.94, 28.15], [4.22, 3.27, 26.46], [2.55, 4.94, 24.67], [4.18, 3.31, 22.92], [2.87, 5.27, 21.12], [4.4, 3.0, 19.77], [5.89, 4.94, 31.57], [0.88, 3.27, 29.97], [5.89, 4.94, 28.15], [0.88, 3.27, 26.46], [5.89, 4.94, 24.67], [0.89, 3.29, 23.0], [6.2, 4.67, 21.0], [1.98, 4.36, 18.65]], "relaxed_positions_A": [[2.13, 4.4, 6.83], [4.28, 6.63, 7.4], [6.33, 4.86, 7.29], [2.54, 1.93, 7.6], [4.42, 3.43, 8.16], [1.06, 0.03, 8.26], [5.74, 1.37, 8.88], [3.0, 5.27, 9.01], [1.04, 3.38, 9.27], [5.54, 5.54, 9.73], [3.38, 1.02, 10.16], [5.35, 3.06, 10.51], [1.37, 5.73, 10.68], [6.65, 0.99, 11.23], [3.37, 4.32, 11.33], [1.96, 2.39, 11.83], [4.68, 6.37, 12.01], [6.66, 4.37, 12.39], [4.48, 2.2, 12.77], [2.31, 0.01, 13.19], [0.33, 2.0, 13.56], [4.29, 4.72, 13.7], [2.34, 3.33, 14.26], [5.69, 0.03, 14.31], [0.93, 5.3, 14.89], [3.64, 1.35, 15.03], [5.64, 3.35, 15.4], [1.2, 1.11, 15.89], [3.34, 5.63, 16.08], [1.28, 3.61, 16.56], [5.38, 1.01, 16.6], [6.69, 5.69, 17.41], [3.34, 2.41, 17.42], [4.48, 4.67, 18.2], [2.32, 0.15, 18.21], [6.61, 2.33, 18.39], [2.53, 1.57, 31.79], [4.19, 6.57, 30.19], [2.53, 1.57, 28.37], [4.19, 6.57, 26.68], [2.52, 1.57, 24.89], [4.15, 6.53, 23.25], [2.27, 1.88, 21.07], [4.63, 0.34, 18.74], [5.87, 1.57, 31.79], [0.85, 6.57, 30.19], [5.87, 1.57, 28.37], [0.86, 6.57, 26.68], [5.86, 1.57, 24.89], [0.92, 6.56, 23.05], [5.65, 1.34, 21.58], [0.61, 0.13, 19.73], [2.53, 4.91, 31.79], [4.19, 3.23, 30.19], [2.53, 4.91, 28.37], [4.19, 3.24, 26.68], [2.52, 4.9, 24.89], [4.17, 3.3, 23.04], [2.83, 5.21, 21.25], [4.42, 2.99, 19.76], [5.87, 4.91, 31.79], [0.85, 3.23, 30.19], [5.87, 4.91, 28.37], [0.86, 3.24, 26.68], [5.86, 4.9, 24.89], [0.89, 3.27, 23.11], [6.18, 4.66, 21.07], [2.03, 4.39, 18.64]], "largest_force_eV_per_A": 0.027}, "notes_on_the_results": {"warnings": ["The joined cell has rearranged, moving an atom of Rh in SmRh by 1.9 Å, and another search could end elsewhere."]}, "run_times": ["structure search with the learned potential PET-MAD and D3 (68 atoms): 145 s on 16 vCPUs (AMD EPYC).", "r²SCAN+rVV10 relaxation of a slab in our DFT code, 4 runs (36 to 68 atoms): 49 to 469 s each on 16 vCPUs (AMD EPYC, Intel Xeon).", "r²SCAN+rVV10 single point of a slab in our DFT code, 4 runs (36 to 68 atoms): 40 to 325 s each on 16 vCPUs (AMD EPYC, Intel Xeon).", "r²SCAN+rVV10 relaxation of a slab in our DFT code, 3 runs (32 to 68 atoms): 323 to 696 s each on 16 vCPUs (AMD EPYC, Intel Xeon).", "r²SCAN+rVV10 single point of a slab in our DFT code, 3 runs (32 to 68 atoms): 256 to 878 s each on 16 vCPUs (Intel Xeon)."]}